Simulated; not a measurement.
{"formula": "Hf2PtAu6", "space_group": "C2/m", "property": "optical response and colour of a metal", "method": {"name": "r²SCAN", "program": "dft", "known_error": "In our tests on 21 metals, its reflectance near 633 nm missed the measured one by 4 percentage points in the median, but by 19 to 28 in copper, TiN and AuAl₂, and in an earlier test by 38 in VN."}, "notes": ["The spectrum is that of independent particles, without local fields or spin–orbit coupling. The free electrons' damping isn't calculated, but taken as 0.1 eV. The transitions between bands are smeared by 0.1 eV, and their lifetimes, which would smooth peaks and dips, are left out.", "A reflectance is a flat surface's at normal incidence, and the colour is that of its mirror reflection in daylight. They and ε are means over polarisations. The film is free-standing and has that mean ε, and the sunlight is AM1.5G. The sphere is far smaller than the wavelength, and a value for a range is a mean over photon energy.", "r²SCAN puts the filled d bands of Au too high, so any transitions from them begin too low, in a true metal by some tenths of an eV.", "The lowest plasmon is taken as the first energy at which ε₁ rises through zero with an ε₂ under 2, or under 5 if that zero is sharp. The strongest peak of energy loss can lie far higher. Over 8 eV ε₁ often grazes zero, so the plasmon can be many eV wide, and another zero could have counted. Its energy hasn't been tested against measurement."], "structure": {"cell": {"a": 13.229, "b": 3.813, "c": 6.994, "beta": 114.3}, "sites": [["Hf", "4i", 0.4414, 0, 0.6829], ["Pt", "2a", 0, 0, 0], ["Au", "4i", 0.1057, 0, 0.6639], ["Au", "4i", 0.2228, 0, 0.3342], ["Au", "4i", 0.3373, 0, 0.0019]], "relaxed_in": "r²SCAN", "starting_structure": "a calculated one from the Alexandria database"}, "values": {"unscreened_plasma_energy_of_free_electrons_eV": 3.65, "least_unscreened_plasma_energy_over_polarisations_eV": 3.06, "polarisation_of_plasmon_and_onset": "in the direction in which the crystal conducts best", "lowest_plasmon_eV": 11.9, "interband_onset_eV": null, "reflectance_percent": {"450 nm": 49, "550 nm": 50, "633 nm": 52, "650 nm": 52}, "permittivity_at_633_nm": {"ε1": 4.0, "ε2": 22}, "interband_ε2": {"0.5 eV": 51, "0.75 eV": 31, "1 eV": 29, "1.25 eV": 27, "1.5 eV": 22, "2 eV": 21, "3 eV": 15, "5 eV": 9.0}, "colour_CIELAB": {"L*": 76, "a*": 1, "b*": 1, "C*": 2}, "sunlight_absorbed_by_an_opaque_piece_percent": 46, "daylight_through_a_10_nm_film_percent": 23, "width_of_hyperbolic_range_eV": 0.0, "absorption_of_a_small_sphere_in_water_um2_per_um3": {"400 to 700 nm": 13, "700 to 1350 nm": 5.3}, "mean_interband_ε2_from_800_to_2500_nm": 30}, "ground_state": {"method": "r²SCAN", "program": "dft", "energy_above_hull_meV_per_atom": 100, "magnetic_order": "none"}, "notes_on_the_results": {"notes": ["The free electrons' plasma energy is 3.65 eV (4.3 along b, 3.5 at 25° from a and 3.1 at 49° from c). The plasmon is given for light polarised in the direction in which the crystal conducts best. That polarisation's ε₁ first rises through zero at 0.98 eV, but with an ε₂ of 30 that is too damped to count as a plasmon. The lowest zero that is sharp, or has little loss, is the plasmon at 11.90 eV.", "For light polarised in the direction in which the crystal conducts best, the ε₂ of the transitions between bands is already over 1 at 0.3 eV, the lowest energy that is looked at, so no onset is given. A clear window, in which it stays under 1 just above the plasmon, is looked for only where the plasmon lies under 5 eV.", "At 633 nm, depending on the polarisation, the reflectance runs from 48 to 56%, a contrast of 7 points by the unrounded values.", "The absorption of a small sphere of it in water has no strong, clear peak between 0.5 and 5 eV, but rises to 56 μm² per μm³ by 5 eV. The sphere's plasmon needs ε₁ near −3.5 and a small ε₂.", "From 1.01 eV to 1.61 eV, ε₁ is negative for one polarisation and positive for another, and that is the widest of several such stretches. But to count as hyperbolic it has to be larger in size than ε₂ in both, and no such range is 0.05 eV wide. Within that stretch it comes nearest at 1.40 eV, where ε is −3.6 + 26i along b and 11 + 24i nearly perpendicular to the ab plane."]}, "run_times": {"this_property": ["r²SCAN single point with independent-particle optics (9 atoms, 432 k-points, 157 bands, k·p interpolation between the k-points): 72 s on 16 vCPUs (Intel Xeon)."]}}